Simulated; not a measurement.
{"property": "adsorption energy", "adsorbate": "Cr(CO)6", "adsorbate_name": "hexacarbonylchromium", "adsorbate_formula": "C6CrO6", "surface": "bare NiAl(110)", "series": ["Adsorption of the metal carbonyls on bare NiAl(110), changing the metal", "Adsorption of Cr(CO)6 on bare silicides and aluminides, changing the compound"], "definition": "The energy of the slab with one adsorbate, less those of the relaxed clean slab and the free adsorbate, so that a negative one means binding. It has no zero-point, thermal or spin–orbit term.", "method": "Plane-wave PAW DFT, with a dipole correction and Gaussian smearing of 0.2 eV, extrapolated to none. r²SCAN+rVV10 relaxed the slabs at a cutoff of 570 eV with a shifted 2×2 mesh, and their energies are single points with a Γ-centred 3×3 mesh. rev-vdW-DF2 and vdW-DF2 each relaxed the lowest structure and its references again, with no search of its own (so a looser form may be lower in it) and with the slab scaled to its own lattice, at 510 eV (570 for vdW-DF2). The free adsorbate is in a box, at Γ with 0.01 eV of smearing, relaxed from a conformer that the learned potential OrbMol chose. The DFT code's cutoffs are the middle of a smooth edge, and its single points have its search for lower electronic states. The slab's runs have no spin, and that with the adsorbate was tested for a magnetic state.", "slab": "The slab was cut from the bulk crystal, with 4 atomic layers. The lowest 2 are held at the bulk's places. Its cell has 32 Ni and 32 Al, and one adsorbate on one side, which is 1.08 per nm².", "search": "The learned potential PET-MAD with D3 and another learned potential proposed poses from 240 starts and 64 further moves. DFT took a few steps in 13 trials, and went on to relax 7. The search was for the whole molecule, and didn't look for its reactions, whose products may lie much lower. Starts were put in contact, so a barrier may lie between the gas and a structure here.", "known_errors": "Against 16 measured energies of NH₃ and small organic molecules on Cu, Ag, Au and Pt, r²SCAN+rVV10 failed our check. It missed them by 0.22 eV on average (31% of their mean), always binding too strongly, and changes between like cases by 0.22 eV (42%). The other methods' errors in the energies were 11% in rev-vdW-DF2, 34% in vdW-DF2 and 55% in RPBE (4 cases). None of those adsorbates had Cr. Against the RPA on its own structures, on Cu, Ru, Mo and TiN, r²SCAN+rVV10 bound molecules more strongly by 0.42 eV on average (44%, in 38 cases), and atoms and radicals by 0.45 eV (12%, in 17). rev-vdW-DF2 did so by 21% and 13%. In 70 random cases, two searches that were at least as thorough as this one differed by over 0.05 eV in five (by up to 1.2 eV, or about 50%), and in a sixth only one of them found a minimum with the molecule whole. So a lower structure is missed in a few per cent or more. In 25 cases, 1.3 to 2 times the area moved the energy by 0.02 eV on average (1%), and 0.19 at most. On ten metallic faces two more held layers moved CO's and O's energies by 0.06 eV on average (2%), and by 0.13 at most.", "adsorption_energy_eV": {"r²SCAN+rVV10": -0.53, "rev-vdW-DF2": -0.28, "vdW-DF2": 1.01}, "agreement": "The functionals disagree on the sign, which is negative only in r²SCAN+rVV10 and rev-vdW-DF2. They span 1.54 eV, or 291% of r²SCAN+rVV10's value.", "lower_product_from_another_start": {"about": "So in r²SCAN+rVV10 the whole adsorbate is at best metastable. The barrier to this wasn't calculated and may be high, and other products may lie lower.", "binding": "It is split into C5CrO5 (bonded to the surface's Al and Ni) and CO (bonded to the surface's Ni). Within the adsorbate 1 Cr–C and 1 C–O bonds opened and 1 Cr–O bond formed.", "energy_from_the_same_zero_eV": {"r²SCAN+rVV10": -1.89, "rev-vdW-DF2": -1.48, "vdW-DF2": -0.41}}, "in_r²SCAN+rVV10": {"geometry": {"about": "A bond here is a distance within 0.4 Å of the sum of two covalent radii, or 0.3 Å with H.", "binding": "2 of its C are each bonded to 1 Ni of the surface; 2 of its O are each bonded to 1 Al of the surface.", "bonds_to_the_surface": {"adsorbate C (which had bonds to 1 Cr and 1 O) to surface Ni": {"ang": [1.81, 1.82], "bond_index_ICOBI": [0.57, 0.57]}, "adsorbate O (which had bonds to 1 C) to surface Al": {"ang": [1.97, 1.97], "bond_index_ICOBI": [0.31, 0.31]}}, "height_of_its_lowest_C_over_the_outermost_Al_and_Ni_ang": 1.7, "its_most_changed_bonds_free_and_adsorbed_ang": {"Cr–C": [[1.895, 2.092], [1.895, 2.088], [1.895, 1.855], [1.895, 1.855]], "C–O": [[1.142, 1.242], [1.142, 1.241], [1.142, 1.145], [1.142, 1.144]]}, "largest_move_in_the_slab_but_for_H_ang": {"Ni": 0.2}, "shortest_distance_to_its_periodic_images_ang": 4.81}, "parts_of_the_energy_eV": {"straining_the_slab": 0.5, "straining_the_adsorbate": 2.86, "between_its_periodic_images_without_the_slab": -0.01, "joining_the_two_in_those_shapes": -3.88}, "rVV10's_term_within_the_whole_eV": -0.72, "bader_charges_e": {"net_on_the_adsorbate's_atoms": -1.46, "at_its_closest_bonds_before_and_after": {"adsorbate C (which had bonds to 1 Cr and 1 O)": [0.97, 0.43], "surface Ni": [-1.8, -1.25], "adsorbate O (which had bonds to 1 C)": [-1.18, -1.33], "surface Al": [1.51, 1.9]}}, "dipole_of_the_free_adsorbate_debye": 0.0, "work_function_clean_and_covered_eV": [4.87, 4.91], "d_band_centre_of_the_clean_site_from_the_fermi_level_eV": {"Ni": -1.65}, "other_relaxed_structures": [{"binding": "No atom of it is within bonding distance of the surface, and it has no ordinary hydrogen bond.", "energy_from_the_same_zero_eV": -0.36}], "structure": {"about": "In Å, from the slab's nearest atom, with z along the outward normal.", "cell_ang": [[11.43, 0.0, 0.0], [-5.715, 8.082, 0.0], [0.0, 0.0, 27.0]], "adsorbate": ["Cr 1.45 -0.05 2.50", "C 0.19 0.12 3.85", "O -0.58 0.20 4.69", "C 1.94 1.78 2.80", "O 2.23 2.80 3.23", "C 3.20 -0.78 1.63", "O 4.02 -1.65 1.97", "C -0.27 0.77 1.62", "O -1.07 1.65 1.97", "C 2.65 -0.28 3.89", "O 3.38 -0.40 4.76", "C 0.97 -1.89 2.74", "O 0.70 -2.91 3.17"], "nearest_atoms_of_the_slab": ["Ni 0.00 0.00 0.00", "Ni 2.93 0.00 0.01", "Al 4.40 -2.11 0.10", "Al -1.46 2.12 0.10", "Al 1.44 -2.06 -0.06", "Al 1.50 2.07 -0.07", "Ni -2.88 0.00 -0.21", "Ni 5.81 0.01 -0.21", "Ni 2.85 -4.03 -0.24", "Al -1.44 -2.04 -0.03", "Ni 0.09 4.04 -0.24", "Al 4.37 2.05 -0.02", "Ni 0.03 -4.03 -0.20", "Ni 2.91 4.04 -0.20", "Al 7.20 -2.03 0.02", "Al -4.27 2.04 0.02", "Ni 2.92 -2.00 -2.05", "Ni 0.01 2.02 -2.05"]}}, "as_the_other_functionals_relaxed_it": {"rev-vdW-DF2": {"lattice_longer_by_percent": 0.8, "bond_from_its_C_to_Ni_ang": 1.84}, "vdW-DF2": {"lattice_longer_by_percent": 2.8, "bond_from_its_C_to_Ni_ang": 1.92}}, "orbital_levels_from_the_vacuum_eV": {"about": "An empty level within 1.2 eV of the vacuum is left out.", "r²SCAN+rVV10": {"free_adsorbate": {"highest_filled": -6.6, "lowest_empty": -2.26}}}, "runs_below": "They are those on the slab with its adsorbate, and any that ran out of memory. The references' had like inputs, and are left out with their warnings. The first steps were stopped after six on purpose, which the DFT code can call a failure.", "run_times": ["relaxations with a learned potential, and not DFT (77 atoms): 50 s on one shared H100.", "search for poses with the learned potential PET-MAD-S 1.6.0 and D3 (77 atoms): 842 s on 16 vCPUs (AMD EPYC).", "r²SCAN+rVV10 first steps from several poses in the DFT code, 4 runs (77 atoms): 224 to 1,207 s each on 8 vCPUs (AMD EPYC, Intel Xeon).", "r²SCAN+rVV10 relaxation, 6 runs (77 atoms): 47 to 477 s each on 8 vCPUs (AMD EPYC, Intel Xeon).", "r²SCAN+rVV10 single point (77 atoms): 564 s on 16 vCPUs (AMD EPYC).", "r²SCAN+rVV10 single point, 4 runs (77 atoms): 218 to 338 s each on 8 vCPUs (AMD EPYC, Intel Xeon).", "rev-vdW-DF2 relaxation, 2 runs (77 atoms): 292 to 356 s each on 8 vCPUs (AMD EPYC).", "rev-vdW-DF2 single point, 2 runs (77 atoms): 59 to 254 s each on 8 vCPUs (AMD EPYC, Intel Xeon).", "vdW-DF2 relaxation, 2 runs (77 atoms): 335 to 503 s each on 8 vCPUs (AMD EPYC, Intel Xeon).", "vdW-DF2 single point, 2 runs (77 atoms): 78 to 212 s each on 8 vCPUs (AMD EPYC, Intel Xeon)."]}